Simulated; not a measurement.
{"formula": "Rb4NaI5", "space_group": "R-3m", "property": "relaxed structure and formation energy", "method": {"name": "r²SCAN+rVV10", "program": "our DFT code"}, "notes": ["A learned potential took the relaxation's first steps, and DFT finished it. No distortion of lower symmetry was looked for, except any that an order of spins or orbitals brings, so the crystal may be unstable against one.", "The values with spin–orbit coupling rest on a further run, with no atom moved. All the others leave it out. In our tests on six compounds, our DFT code and VASP differed by 0.01 eV per atom on average in the coupling's effect on the formation energy.", "The hull is built from a list of measured and predicted phases of these elements, in the same method. Most of those were relaxed by a learned potential and then loosely by DFT, which in a few left the potential's cell as it was.", "A label such as Rb1 counts that element's sites, in the structure's order.", "The formation energy is relative to bcc Rb, bcc Na and solid I₂.", "Our list of phases has no other structure of this formula, so none was compared.", "The gap of a halide in r²SCAN+rVV10 is typically 25 to 35% too narrow, by our tests.", "With spin–orbit coupling a gap in r²SCAN+rVV10 is usually too narrow, so it needn't be nearer the real one than the gap without."], "values": {"formation_energy_eV_per_atom": -1.65, "energy_above_hull_meV_per_atom": 13, "cohesive_energy_eV_per_atom": 2.82, "band_gap_eV": 4.3, "gap_is_direct": true, "least_direct_gap_eV": 4.3, "density_g_per_cm3": 3.67, "volume_Å3_per_atom": 45.19, "magnetic_order": "none", "formation_energy_with_spin_orbit_eV_per_atom": -1.636, "band_gap_with_spin_orbit_eV": 4.01, "least_direct_gap_with_spin_orbit_eV": 4.01, "dimensions_of_bonding": 3, "is_polar": false, "nearest_neighbours_Å": {"Na–I": 3.33, "Rb–I": 3.62}, "neighbours": {"Rb1": "6 I at 3.63 Å [RbI₆ octahedron]", "Rb2": "6 I (3 at 3.62 and 3 at 3.63 Å) [RbI₆ octahedron]", "Na": "6 I at 3.33 Å [NaI₆ octahedron, angles 83 to 97°]", "I1": "6 Rb at 3.63 Å", "I2": "6 Rb (3 at 3.62 and 3 at 3.63 Å)", "I3": "3 Na at 3.33 Å and 3 Rb at 3.63 Å"}, "lowest_mixture_of_other_formulas": [{"formula": "RbI", "space_group": "Fm-3m", "share_of_atoms": 0.8, "formation_energy_eV_per_atom": -1.71, "structure_is_from": "the Materials Project"}, {"formula": "NaI", "space_group": "Fm-3m", "share_of_atoms": 0.2, "formation_energy_eV_per_atom": -1.472, "structure_is_from": "the Materials Project"}], "energy_above_that_mixture_meV_per_atom": 13}, "structure": {"cell": {"a": 4.999, "c": 62.649}, "sites": [["Rb", "6c", 0, 0, 0.2017], ["Rb", "6c", 0, 0, 0.395], ["Na", "3a", 0, 0, 0], ["I", "3b", 0, 0, 0.5], ["I", "6c", 0, 0, 0.0966], ["I", "6c", 0, 0, 0.3068]], "relaxed_in": "r²SCAN+rVV10", "before_relaxation": {"source": "a calculated one from the Alexandria database", "space_group": "R-3m", "cell": {"a": 5.136, "c": 63.551}, "sites": [["Rb", "6c", 0, 0, 0.2016], ["Rb", "6c", 0, 0, 0.3953], ["Na", "3a", 0, 0, 0], ["I", "3b", 0, 0, 0.5], ["I", "6c", 0, 0, 0.0965], ["I", "6c", 0, 0, 0.307]]}}, "notes_on_the_results": {"notes": ["Through its 6 I, Na shares edges with 6 Na. That count leaves out Rb.", "The relaxed crystal is itself among the listed phases, one from Alexandria.", "No moments survive from a start with parallel spins.", "The band gap is direct, at Γ."], "on_the_method": {"known_error": "On compounds with a large volume per atom in our tests, it missed measured formation enthalpies by 0.06 eV per atom and volumes by 1.7% on average. Its competing phases and elements may have used any of our builds. Put on one zero, their energies agreed within 0.13 meV per atom in nine of ten, but about one magnetic run in fifty ended in another state."}}, "run_times": {"relaxation_and_ground_state": ["The learned potential PET-MAD, first guess at the structure, which DFT may not use (10 atoms): 14 s on 4 vCPUs (Intel Xeon).", "Our DFT code, r²SCAN+rVV10 single point, 2 runs (10 atoms): 6 s (16 k-points) and 24 s (25 k-points, spin-polarised) on 4 vCPUs.", "Our DFT code, r²SCAN+rVV10 relaxation (10 atoms, 25 k-points, 5 steps): 24 s on 4 vCPUs (Intel Xeon).", "Our DFT code, r²SCAN+rVV10 relaxation (10 atoms, 121 k-points, 2 steps): 12 s on 16 vCPUs (Intel Xeon).", "Our DFT code, r²SCAN+rVV10 single point with band energies (10 atoms, 25 k-points, bands at 39 k-points): 11 s on 16 vCPUs (Intel Xeon).", "Our DFT code, r²SCAN+rVV10 single point with band energies (10 atoms, 25 k-points, bands at 3 k-points): 14 s on 4 vCPUs (Intel Xeon).", "Our DFT code, r²SCAN+rVV10+SOC single point with band energies, 2 runs (10 atoms, 16 k-points): 13 s (with a search for the band edges over many further k-points) and 16 s (bands at 10 k-points) on 16 vCPUs (Intel Xeon).", "Together these used 19 vCPU-minutes."]}}